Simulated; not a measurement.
{"formula": "Y2Mo3O12", "space_group": "Pbcn", "property": "lattice thermal conductivity", "of": {"temperature_K": 300}, "method": {"name": "the phonons' Boltzmann equation with three-phonon, four-phonon and isotope scattering, and wave-like tunnelling between branches, on forces from r²SCAN", "program": "The DFT code, phono3py 4.13 and FourPhonon 1.3, with our own scripts for the force constants", "known_error": "In our tests near 300 K, some in PBEsol, crystals that were too anharmonic for this method or had imaginary modes came out at 0.3 to 4 times the measured value."}, "notes": ["The crystal is taken as perfectly ordered, and any mixing of its elements on one kind of site, as in a solid solution, would usually lower the conductivity, and greatly if their masses differ widely.", "An element's sites are numbered in the order in which the structure lists them.", "Wavevectors q are in the reciprocal axes of the conventional cell.", "The remaining notes are on the crystal's structure and ground state.", "A real form can lie above another if it is made at high pressure or temperature. DFT can also misrank two forms, as r²SCAN puts rutile above anatase, and hcp Co above bcc.", "In a wide-gap oxide of Ti, V, Nb, Ta, Mo or W, the gap in r²SCAN is typically 0 to 15% below the measured edge of absorption, by our tests."], "caution": "Some of these results are doubtful; see the notes after them.", "structure": {"cell": {"a": 13.981, "b": 10.019, "c": 10.128}, "sites": [["Y", "8d", 0.118, 0.2492, 0.0327], ["Mo", "4c", 0, 0.974, 0.25], ["Mo", "8d", 0.1434, 0.3924, 0.3838], ["O", "8d", 0.0329, 0.3214, 0.4286], ["O", "8d", 0.0606, 0.1273, 0.865], ["O", "8d", 0.0835, 0.0762, 0.1675], ["O", "8d", 0.1395, 0.4338, 0.9111], ["O", "8d", 0.1645, 0.361, 0.215], ["O", "8d", 0.2353, 0.3212, 0.4802]], "relaxed_in": "r²SCAN", "starting_structure": "a calculated one from the Materials Project"}, "values": {"conductivity_W_per_m_K": null}, "ground_state": {"method": "r²SCAN", "program": "dft", "energy_above_hull_meV_per_atom": 8, "magnetic_order": "none"}, "notes_on_the_results": {"notes": ["The conductivity isn't settled, since at 300 K the calculated widths of its phonons are on average 33.0% of their frequencies, counting none as over 100%, and we trust this perturbation theory only up to 8%. Without four-phonon scattering, whose calculated rates are unsure once they are so high, the mean width would be 8.3%. The fitted force constants give no imaginary phonon.", "The solution itself came to 0.81 W/(m K), as a mean over directions. That and the figures below may be far off, and count as no values. In our tests, crystals that were too anharmonic mostly came out at 0.4 to 0.9 times their measured conductivities, but CuI at 4 times. The force constants were fitted to the forces in 36 randomly displaced supercells, with Born charges found by perturbation theory with r²SCAN.", "By direction, the solution came to 0.77 W/(m K) along a, 0.87 along b and 0.80 along c.", "The heat capacity is 1.50 MJ/(m³ K). In displacements as large as classical thermal motion's, the cubic forces are 15% of the harmonic ones. The strongest bonds set that figure, which says little of a loosely held atom. Over all the modes, most of which carry little heat, the phonons' widths are on average 33.0% of their frequencies, and would be 8.3% without four-phonon scattering. Four-phonon collisions make 46% of the scattering of those that carry the heat.", "Half of the heat is carried by phonons below 168 cm⁻¹, and nine tenths below 248, in a spectrum that reaches 989 and whose widest gap runs from 381 to 826. Half is carried by free paths of over 0.39 nm, in modes that hold 4.7% of the heat capacity. Half is carried by phonons that are faster than 1.8 km/s, and half by those that live longer than 0.22 ps. These medians follow whichever modes still carry the heat, so more scattering can raise them.", "By frequency, in steps of 50 cm⁻¹ from zero, the shares of the heat are 19, 10, 9, 36, 17, 4 and 4%, with 2% above 350. By branch, counted from the lowest at each wavevector, the first 6 carry 6, 4, 2, 2, 1 and 1%, and the other 198 together 84%.", "These are the 8 modes with the largest shares of the heat on this mesh of 75 wavevectors, each with its number of equivalent wavevectors, its frequency, speed and lifetime, and their joint share: branch 1 at q = (0, 1/5, 0), ×2, 13 cm⁻¹, 1.7 km/s, 5.1 ps, 2.6%; branch 70 at q = (1/3, 2/5, 1/5), ×8, 173 cm⁻¹, 4.3 km/s, 0.28 ps, 2.2%; branch 69 at q = (1/3, 2/5, 1/5), ×8, 171 cm⁻¹, 4.2 km/s, 0.24 ps, 1.9%; branch 4 at q = (0, 0, 1/5), ×2, 31 cm⁻¹, 4.0 km/s, 0.63 ps, 1.8%; branch 66 at q = (1/3, 2/5, 2/5), ×8, 173 cm⁻¹, 3.8 km/s, 0.24 ps, 1.5%; branch 69 at q = (1/3, 1/5, 2/5), ×8, 174 cm⁻¹, 4.2 km/s, 0.16 ps, 1.2%; branch 72 at q = (1/3, 2/5, 1/5), ×8, 178 cm⁻¹, 3.6 km/s, 0.19 ps, 1.1%; branch 1 at q = (0, 0, 1/5), ×2, 12 cm⁻¹, 1.6 km/s, 2.4 ps, 1.1%. The modes nearest Γ also stand for the longer waves that the mesh misses, so their shares, and those of the lowest frequencies, depend on the mesh. The four-phonon rates are sampled at random, so the lifetime and share of a mode that is scattered mostly that way can be far off.", "It would be 18% higher without four-phonon scattering, the same with one isotope of each element, and the same by relaxation times. Tunnelling between modes gives 91% of it, or 0.74 W/(m K), which is left out of the shares of the heat above. In grains of 100 nm, whose walls scatter every phonon, it is 0.81 W/(m K), or 100% as much. Of the heat in those grains, tunnelling aside, half is carried below 168 cm⁻¹ and nine tenths below 248, and the lowest three branches carry 11%. With the bulk crystal's tunnelling, the conductivity within such a grain is 0.77 W/(m K) along a, 0.87 along b and 0.80 along c. Tunnelling isn't calculated again for the mean values without four-phonon scattering, with one isotope of each element and in grains, but is held at 0.74 W/(m K).", "By the fitted force constants, the lowest optical mode at Γ is 19 cm⁻¹, with 84% of its kinetic energy on O (19% on O2 and 18% on O4) and 15% on Mo (13% on Mo1); and the lowest mode of the waves that double the cell, at q = (1/2, 1/2, 0), is 9 cm⁻¹, with 58% of its kinetic energy on O (23% on O2 and 10% on O3), 26% on Mo (26% on Mo2) and 15% on Y. Under 40 cm⁻¹ the fit can be off by tens of cm⁻¹, and can hide a weak instability.", "At 300 K its phonons are strongly damped. Heat then also shifts their frequencies, which is left out, and can change the value by a third or more. The widths and the four-phonon share may be too high, and the conductivity too low, since the crystal has stiff bonds, with phonons up to 989 cm⁻¹, and where such bonds swing, as in a molecular ion, this method can overstate four-phonon scattering.", "A separate calculation of its harmonic spectrum, by frozen waves, found no imaginary mode at its own wavevectors.", "The remaining notes are on the crystal's structure and ground state.", "The crystal lies 8 meV per atom above another structure of this formula, one built by analogy with a form of Sm₂Mo₃O₁₂, in space group C2/c."]}, "run_times": {"this_property": ["Drawing of randomly displaced supercells: 6 s on 4 vCPUs (Intel Xeon).", "r²SCAN single point, 40 runs: from 24 s (204 atoms, 1 k-point) to 2.7 min (340 atoms, 2 k-points) on 16 vCPUs (AMD EPYC), summing to 42 min.", "r²SCAN DFPT permittivity and Born charges with their ground state (68 atoms, 8 k-points, further k-points of its own for the field's response): 90 s on 16 vCPUs (AMD EPYC).", "phono3py and FourPhonon, phonon Boltzmann transport with three-phonon scattering and randomly sampled four-phonon processes, after a fit of force constants to given forces (68 atoms, 75 three-phonon q-points): 16 min on 16 vCPUs (AMD EPYC).", "Together these used 16 vCPU-hours."]}}